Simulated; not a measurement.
{"formula": "RbCuZrTe2S", "space_group": "Cmcm", "property": "orbital make-up of the electronic states", "method": {"name": "r²SCAN+rVV10, with Löwdin's projections of the states", "program": "our DFT code", "known_error": "In our tests on 61 crystals, our DFT code and VASP agreed within 0.05 eV on a centre and 1 point on a share nine times in ten, but another choice of orbitals often changes a share by 10 to 60% of itself, and typically moves a centre by 0.1 eV, or by 0.3 for an early metal's d and 0.7 for a metal's p."}, "notes": ["Our DFT code projects the states on free atoms' orbitals, made orthogonal by Löwdin's method, and our own script averages over energy, so counts and shares are approximate.", "A shell's centre is the mean energy of the middle 80% of its filled states, over all its element's atoms, and its marks are the means around their 10% and 90% points. Its count includes its share of the bonds, so a formally empty shell has one too.", "Densities of states are of both spins, and are converged to about 5%, except beside narrow peaks and in dips. Those at the Fermi level are averaged over about 0.1 eV, so beside a steep edge they take in its tail.", "The empty d shell of Rb isn't projected on, though those of Ca, Sr and Ba are. So the other atoms' figures take in part of that weight, and can read up to about a fifth higher than they would beside one of those three.", "The rest of the states lies in shells that aren't named, such as most elements' outer s, or in no orbital, as between the atoms. Most metals' empty p shells aren't projected on, so their neighbours' counts and shares take in part of that weight.", "These states are calculated without spin–orbit coupling, which would split Rb 4p and Te 5p.", "The remaining notes are on the crystal's structure and ground state.", "r²SCAN+rVV10 puts Cu's and Ag's filled d levels too high, so such a compound's gap is typically 0.6 to 1.1 eV too narrow, and can close."], "structure": {"cell": {"a": 3.998, "b": 15.78, "c": 10.221}, "sites": [["Rb", "4c", 0, 0.2745, 0.25], ["Cu", "4c", 0, 0.5275, 0.25], ["Zr", "4a", 0, 0, 0], ["Te", "8f", 0, 0.3709, 0.5526], ["S", "4c", 0, 0.9516, 0.25]], "relaxed_in": "r²SCAN+rVV10", "starting_structure": "a calculated one from the Open Quantum Materials Database"}, "values": {"filled_shells": {"Rb 4p": {"electrons_per_atom": 6.0, "centre_eV": -11.8, "lower_mark_eV": -12.2, "upper_mark_eV": -11.2}, "Cu 3d": {"electrons_per_atom": 9.7, "centre_eV": -2.74, "lower_mark_eV": -4.1, "upper_mark_eV": -1.3}, "Zr 4d": {"electrons_per_atom": 2.8, "centre_eV": -3.34, "lower_mark_eV": null, "upper_mark_eV": -1.3}, "Te 5s": {"electrons_per_atom": 1.8, "centre_eV": -11.32, "lower_mark_eV": -12.1, "upper_mark_eV": -8.9}, "Te 5p": {"electrons_per_atom": 4.7, "centre_eV": -2.81, "lower_mark_eV": -4.5, "upper_mark_eV": -1.0}, "S 3p": {"electrons_per_atom": 4.9, "centre_eV": -3.95, "lower_mark_eV": -5.5, "upper_mark_eV": -1.2}}, "states_at_the_fermi_level_per_eV_per_atom": 0.026, "mean_states_per_eV_per_atom_in_ranges_from_the_fermi_level": {"−1.5 to 0 eV": 0.47, "−0.3 to 0 eV": 0.039, "0 to 0.3 eV": 0.094, "0 to 1.5 eV": 0.4}, "shares_at_the_fermi_level_percent": {"Zr 4d": 51, "Te 5p": 26, "Cu 3d": 9, "S 3p": 8, "the rest": 6}, "states_at_the_fermi_level_per_eV_per_atom_of_its_element": {"Cu 3d": 0.014, "Zr 4d": 0.079, "Te 5s": 0.0, "Te 5p": 0.02, "S 3p": 0.012}}, "ground_state": {"method": "r²SCAN+rVV10", "program": "our DFT code", "energy_above_hull_meV_per_atom": 19, "magnetic_order": "none"}, "notes_on_the_results": {"notes": ["Part of Zr 4d lies far down, among the s bands, which pull its lower mark down to −8.3 eV, so that isn't given as a value.", "Energies are from the Fermi level, and states are counted down to −12 eV, or −17 for Rb 4p, Zr 4d, Te 5s, Te 5p and S 3p. A shell may have gaps between its marks, so its centre is a mean and needn't be a level. Weight in a distant band can pull a mark far out, and the centre too.", "Within 1.5 eV of the Fermi level the density of states, per eV and atom and averaged over about 0.1 eV, is highest (0.98) at −0.90 eV. Within 1.5 eV of the Fermi level it is lowest (0.017) at −0.05 eV."]}, "run_times": {"this_property": ["Our DFT code, r²SCAN+rVV10 single point with density of states (12 atoms, 324 k-points, 2,023-point k-mesh for the density of states): 1.9 min on 16 vCPUs (Intel Xeon)."]}}